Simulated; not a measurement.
{"formula": "K4PbU3O12", "space_group": "Im-3m", "property": "relaxed structure and formation energy", "method": {"name": "r²SCAN", "program": "dft", "known_error": "On compounds of Pa to Cm in our tests, with or without rVV10, it missed over 50 measured formation enthalpies by 0.07 to 0.08 eV per atom and 147 volumes by 2.2% on average. Its competing phases and elements may have used any of our builds. Put on one zero, their energies agreed within 0.13 meV per atom in nine of ten, but about one magnetic run in fifty ended in another state."}, "notes": ["A learned potential took the relaxation's first steps, and DFT finished it. No distortion of lower symmetry was looked for, except any that an order of spins or orbitals brings, so the crystal may be unstable against one.", "The values with spin–orbit coupling rest on a further run, with no atom moved. All the others leave it out. With Pa to Cm we haven't tested the coupling's effect on the formation energy against measurement, and it can differ much between functionals and between programs.", "The hull is built from a list of measured and predicted phases of these elements, in the same method. Most of those were relaxed by a learned potential and then loosely by DFT, which in a few left the potential's cell as it was.", "In our tests the cohesive energies of Th to Cm missed by up to 1 eV per atom.", "Without spin–orbit coupling, which lowers free atoms of Tl, Pb, Bi and Po, the cohesive energy is too high.", "A label such as O1 counts that element's sites, in the structure's order.", "The formation energy is relative to bcc K, fcc Pb, α-U and O₂ molecules.", "Our list of phases has no other structure of this formula, so none was compared.", "Uranium has no stable isotope, so this crystal is radioactive.", "Where empty 5f levels set the gap, that in r²SCAN can be far narrower than a hybrid functional's, and we haven't tested it against measurement.", "With spin–orbit coupling a gap in r²SCAN is usually too narrow, so it needn't be nearer the real one than the gap without."], "caution": "Some of these results are doubtful; see the notes after them.", "structure": {"cell": {"a": 8.721}, "sites": [["K", "8c", 0.25, 0.25, 0.25], ["Pb", "2a", 0, 0, 0], ["U", "6b", 0, 0.5, 0.5], ["O", "12d", 0.25, 0, 0.5], ["O", "12e", 0.279, 0, 0]], "relaxed_in": "r²SCAN", "before_relaxation": {"source": "a calculated one from the Alexandria database", "space_group": "Im-3m", "cell": {"a": 8.798}, "sites": [["K", "8c", 0.25, 0.25, 0.25], ["Pb", "2a", 0, 0, 0], ["U", "6b", 0, 0.5, 0.5], ["O", "12d", 0.25, 0, 0.5], ["O", "12e", 0.2789, 0, 0]]}}, "values": {"formation_energy_eV_per_atom": -2.813, "energy_above_hull_meV_per_atom": 3, "cohesive_energy_eV_per_atom": 5.65, "band_gap_eV": 1.77, "density_g_per_cm3": 6.36, "volume_Å3_per_atom": 16.58, "magnetic_order": "none", "formation_energy_with_spin_orbit_eV_per_atom": -2.828, "band_gap_with_spin_orbit_eV": 1.53, "dimensions_of_bonding": 3, "is_polar": false, "nearest_neighbours_Å": {"U–O": 1.93, "Pb–O": 2.43, "K–O": 3.08}, "neighbours": {"K": "12 O (6 at 3.08 and 6 at 3.09 Å) [KO₁₂ cuboctahedron]", "Pb": "6 O at 2.43 Å [PbO₆ octahedron]", "U": "6 O (2 at 1.93 and 4 at 2.18 Å, the nearest two 180° apart) [UO₆ octahedron, uneven bonds]", "O1": "2 U at 2.18 Å (180° apart) and 4 K at 3.08 Å", "O2": "1 U at 1.93 Å, 1 Pb at 2.43 Å and 4 K at 3.09 Å"}, "shortest_distances_of_other_pairs_Å": {"K–Pb": 3.78, "K–U": 3.78}, "lowest_mixture_of_other_formulas": [{"formula": "K2U2O7", "space_group": "Imma", "share_of_atoms": 0.55, "formation_energy_eV_per_atom": -3.077, "structure_is_by_analogy": true}, {"formula": "K2UO4", "space_group": "I4/mmm", "share_of_atoms": 0.35, "formation_energy_eV_per_atom": -2.853, "structure_is_from": "the Materials Project"}, {"formula": "PbO", "space_group": "P4/nmm", "share_of_atoms": 0.1, "formation_energy_eV_per_atom": -1.248, "structure_is_from": "the Materials Project"}], "energy_above_that_mixture_meV_per_atom": 3}, "notes_on_the_results": {"notes": ["Through its 6 O, Pb shares corners with 6 U. Through its 6 O, U shares corners with 2 Pb and 4 U (U–O–U 180°). That count leaves out K.", "No moments survive from a start with parallel spins.", "Whether the band gap is direct is left open, since the calculated cell is nearly 4 copies of a smaller one, whose bands it folds together."]}, "run_times": {"relaxation_and_ground_state": ["The learned potential PET-OMat, first guess at the structure, which DFT may not use (20 atoms): 14 s on 4 vCPUs (Intel Xeon).", "r²SCAN single point, 3 runs (20 atoms): from 10 s (3×3×3 k-mesh) to 17 s (3×3×3 k-mesh, spin-polarised) on 4 vCPUs (Intel Xeon), summing to 42 s.", "r²SCAN relaxation (20 atoms, 3×3×3 k-mesh, 5 steps): 44 s on 4 vCPUs (Intel Xeon).", "r²SCAN single point with band energies, 2 runs (20 atoms, 3×3×3 k-mesh): 12 s (bands at 13 k-points) and 18 s (bands at 21 k-points) on 4 vCPUs (Intel Xeon).", "r²SCAN+SOC single point with band energies, 2 runs (20 atoms, 3×3×3 k-mesh): 11 s (with a search for the band edges over many further k-points) and 15 s (bands at 9 k-points) on 16 vCPUs (Intel Xeon).", "Together these used 16 vCPU-minutes."]}}